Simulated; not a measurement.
{"material": "amorphous Zr₀.₉Al₀.₁O₁.₁₉N₀.₅₁ on GaN", "family": "amorphous insulators on GaN and silicon carbide", "design": {"channel": "GaN", "host": "Zr", "guest": "Al", "share": 0.1, "nitrogen": 0.3}, "what": "band alignment of amorphous Zr₀.₉Al₀.₁O₁.₁₉N₀.₅₁ on GaN(0001)", "method": "The line-up is the mean of 10 stacks in r²SCAN, and the insulator's edges are the median of 6 vibrating cells in dielectric-dependent PBE0. All were quenched with the learned potential PET-MAD. The channel's edges are HSE06's, with spin–orbit coupling. The code is our DFT code, but for the channel's lattice and spin–orbit shift and the permittivity, which are VASP's. The interfaces are abrupt, with no interlayer. A stack has a gap if r²SCAN gives it over 0.3 eV at its one k-point. The others are averaged in, and the barriers are unsound if they are the majority. The optical permittivity is from r²SCAN in VASP.", "check_against_measurements": {"summary": "Barriers for holes were compared with 18 photoemission values from three groups, mostly of simple oxides on GaN. A change of insulator within one group's values was 0.63 eV off, against 1.03 eV for predicting no change, but among the metal oxides alone it was hardly better than predicting no change. Barriers for electrons failed the same check (1.6 eV off, no better than no change), and oxynitrides, the interface's own dipole and the other properties are unchecked.", "properties": {"barrier for holes": {"bar": "missed, with an error in a change of 0.63 eV, where 0.5 was allowed and predicting no change gives 1.03", "least_change_taken_as_resolved": "0.65 eV"}}, "failed": {"barrier for electrons": "an error in a change of 1.63 eV, against a bar of 0.50 and 1.60 for predicting no change"}}, "known_limit": "Against 12 measured cases on GaN and SiC, ten of this method's conduction edges were within about 0.8 eV, as often high as low. MgO's was about 3 eV too low, and that of an oxide of Al and Ti 1.5 eV too high. So a change in the barrier for electrons between insulators was no better than predicting none.", "caveats": ["By our own rule, a cell is partly crystallised if its cations' strongest Bragg peak is over half a perfect crystal's. Glassy ones have 0.15 to 0.4 of it, and some lie between.", "The hybrid's gaps of these glasses can miss those of real films by about 2 eV either way. Silica's is 9.9 eV against a measured 8.9 (Afanas'ev and Stesmans, 2000), and MgO's barriers on GaN are 2.3 eV for holes and 0.1 for electrons, against a measured 1.2 and 2.8 (Supardan and colleagues, 2019)."], "against_photoemission": "This very pair wasn't compared. In the check's ZrO₂ on GaN, the insulator's conduction edge over the channel's valence edge is 0.32 eV below one group's measured value, and the barrier for holes is 0.75 eV above one group's measured value. Nitrogen moves the valence edge, and this design may miss by another amount.", "percent_of_stacks_with_a_gap": 100.0, "channel_gap_ev": 3.154, "values": {"electron_barrier_ev": 0.692, "hole_barrier_ev": -0.025, "insulator_gap_ev": 3.822, "density_g_cm3": 5.181, "optical_permittivity": 5.346}, "standard_errors_of_sampling": {"electron_barrier_ev": 0.111, "hole_barrier_ev": 0.1, "insulator_gap_ev": 0.119, "density_g_cm3": 0.054, "optical_permittivity": 0.066}, "partly_crystallised_but_counted_with_the_rest": {"stacks": "1 of 10", "cells_of_the_glass": "0 of 6"}, "definitions": "The barrier for holes is the channel's valence edge less the insulator's, and that for electrons is the insulator's conduction edge less the channel's. By our own rule, the glass's valence edge passes over one filled level for every 20 anions, which in oxides usually puts it 0.2 to 0.7 eV under the highest, and with nitrogen can put it further. Its conduction edge passes over up to as many empty levels that are spread over fewer than ten atoms.", "run_times": ["r²SCAN and HSE06 on the channel's crystal in our DFT code (4 atoms): 11 s on 16 vCPUs (Intel Xeon).", "melt, quench and vibrations of the glass with PET-MAD, 6 runs (105 atoms): 1,179 to 2,514 s each on 4 vCPUs (AMD EPYC, Intel Xeon).", "r²SCAN relaxation of the glass in our DFT code, 6 runs (105 atoms): 302 to 735 s each on 16 vCPUs (AMD EPYC, Intel Xeon).", "levels of the glass in our DFT code, once with HSE06 and twice with dielectric-dependent PBE0, 6 runs (105 atoms): 229 to 578 s each on 16 vCPUs (AMD EPYC, Intel Xeon).", "melt and quench of the insulator on the channel with PET-MAD, 10 runs (284 atoms): 726 to 1,392 s each on 16 vCPUs (AMD EPYC, Intel Xeon).", "r²SCAN relaxation of the stack in our DFT code, 10 runs (374 atoms): 342 to 961 s each on 16 vCPUs (AMD EPYC, Intel Xeon)."]}